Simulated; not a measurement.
{"material": "amorphous SiO₂/largely crystalline HfO₂ with an oxide layer of 50% Gd and 50% P", "family": "dipole layers between amorphous silica and largely crystalline hafnia", "design": {"dopant": "P", "codopant": "Gd", "share": 50}, "added_cations_1e14_per_cm2": {"Gd": 3.63, "P": 3.63}, "method": "Learned potentials made this structure. NEP89 quenched the two films, and PET-MAD relaxed them, and then, with every mass set to 25 u, melted the middle of the stack at 5000 K, held it at 3200 K for 4.5 ps, cooled it to 1400 K in 9 ps and then to 100 K, and relaxed it. r²SCAN in VASP at 420 eV (PAW, Γ point, dipole correction) then relaxed it for up to 12 steps, towards 0.12 eV/Å. Atoms tagged 0 stayed where the potentials put them, and those tagged 2 moved as one body. A threshold shift is the vacuum step of a blank, which is the same stack with a layer of HfO₂, less this stack's. The learned potential is poor for open 4f shells, so it melted Y in place of Gd, and only the DFT relaxation tells the two apart. There Gd is trivalent, with its 4f electrons held in the core, so their levels are left out of the gap. In trials with P alone, no chain of bonds joined the silica to the hafnia in 3 of 16 cells. The shift of such a cell is that of two separate faces with the oxide between them, and not of a bonded gate stack. Our DFT code has no PAW file of Eu, Gd or Yb with 4f in the core, so VASP calculated these cells. The undoped ones are our DFT code's.", "check_against_measurements": "This method missed its check: for six elements, differences between mean shifts were 0.32 V off, where 0.25 was allowed and predicting no change gives 0.44. That supports a large change's direction, and not its size. The other quantities are unchecked. Measured with Gd alone, in other stacks: about −0.35 V from a cap of unknown dose, though +0.11 V without the gate's silicon overlayer (Caraveo-Frescas et al., Applied Physics Letters, 2012). No measured shift was compared for P.", "limits": "There is no silicon channel, gate metal or fixed charge, and the layer was put at the interface by hand. The potentials have no explicit long-range electrostatics. PET-MAD's energies favour large dipoles more than r²SCAN's do, so it probably exaggerates differences between layers. The slab's free faces can set its gap. The melt's height is fixed by an assumed volume for each oxide, which the added thickness mostly repeats.", "note": "This is one small glass. Its step scatters from glass to glass by 0.6 to 1.2 V, depending on the layer, so only the mean of many is a prediction. A state's shares are of its weight inside VASP's PAW spheres, and another division would give other shares.", "zero_of_the_shifts": "The blank only adds HfO₂ to HfO₂, which should shift nothing, yet its vacuum step lies 0.26 ± 0.05 V from that of the stack with no layer, for an unknown cause. So the zero of these shifts is unsure by about that much, and those from the blank were mostly more negative than the measured ones.", "threshold_shift_of_all_cells_V": {"mean": -0.364, "standard_error": 0.089, "cells": 127, "mean_from_the_stack_with_no_layer": -0.092}, "r2SCAN": {"vacuum_step_hafnia_less_silica_eV": -1.965, "slab_gap_eV": 3.761, "highest_filled_state_shares": {"O": 0.96, "Si": 0.0, "Hf": 0.02, "P": 0.01, "Gd": 0.01}, "lowest_empty_state_shares": {"O": 0.14, "Si": 0.0, "Hf": 0.86, "P": 0.0, "Gd": 0.0}, "threshold_shift_V": 0.6, "largest_force_left_eV_per_angstrom": 0.153, "dopants": {"Gd": {"effective_coordination_number": 5.36, "oxygen_bond_angstrom": 2.28, "share_of_its_oxygens_on_Si": 0.1, "share_of_its_oxygens_on_Hf": 0.67}, "P": {"effective_coordination_number": 3.9, "oxygen_bond_angstrom": 1.539, "share_of_its_oxygens_on_Si": 0.0, "share_of_its_oxygens_on_Hf": 0.62}}, "Si_O_Si_bridges": 47, "oxygens_on_one_Si": 2, "O_O_bonds": 0}, "structure_from_the_learned_potentials": {"cell_angstrom": [10.5, 10.5, 30.0], "elements": "O O O O O Si Si O Si Si Si Si O O O O O O Si O O O Si O Si Si O Si Si O O O O O O Si O O O O Si O O O O Si Si Si O O O Si Si Si O O O O O O O Si O O O Si O O Si Si O O Hf O O O Hf Hf O O O O Hf O O Hf O O Hf O Hf O O O Hf O O O O O Hf Hf O O O O O O O Hf O O O O O O O Hf Hf Hf Hf O O O O O Hf O O Hf Hf O O Hf Hf O O Hf Hf O Hf Hf O O P Gd O O O O O P O O O P O P O O O Gd O O Gd O O Gd", "tags": "000111011101001011000011101100111010001100010100101011000010011110001111122112112121112111222211122221122222211211121122211122222212112112111221111111111111111111111111", "positions_angstrom": [[0.65, 7.372, 8.648], [7.923, 1.244, 8.877], [8.606, 9.774, 5.864], [2.084, 3.109, 13.077], [2.857, 9.848, 10.554], [7.893, 6.542, 10.058], [7.054, 9.508, 6.306], [6.712, 6.553, 11.188], [8.24, 2.787, 9.206], [5.573, 5.518, 11.742], [3.577, 5.791, 7.239], [3.713, 8.773, 11.356], [9.646, 9.429, 8.171], [1.666, 3.479, 5.312], [8.869, 7.822, 10.142], [0.365, 2.667, 7.41], [0.196, 4.511, 12.164], [4.033, 7.592, 10.244], [6.63, 6.561, 7.042], [2.725, 1.775, 6.933], [2.504, 6.864, 6.64], [7.392, 6.573, 8.486], [2.446, 1.682, 12.43], [1.271, 1.286, 11.362], [6.96, 2.976, 11.845], [6.426, 0.661, 8.614], [5.532, 0.552, 9.915], [9.462, 4.032, 11.3], [10.016, 9.482, 6.603], [9.395, 3.806, 5.539], [9.617, 2.964, 10.061], [8.81, 5.286, 10.5], [4.925, 9.691, 11.977], [0.58, 0.2, 6.42], [6.396, 1.502, 12.213], [1.262, 1.297, 7.423], [8.175, 3.65, 7.852], [7.003, 2.709, 5.613], [7.011, 3.189, 10.228], [4.758, 5.086, 10.402], [0.353, 3.848, 6.263], [1.536, 0.612, 8.852], [5.041, 6.431, 7.33], [3.895, 1.745, 11.655], [3.737, 4.37, 6.493], [2.915, 6.468, 12.663], [5.783, 1.675, 5.922], [3.136, 2.977, 5.928], [8.475, 3.26, 12.392], [4.432, 2.27, 5.195], [2.573, 0.486, 13.472], [7.929, 3.869, 6.265], [3.49, 6.03, 10.058], [1.439, 0.056, 10.338], [6.676, 9.743, 7.879], [6.801, 7.912, 6.137], [5.627, 1.62, 7.556], [6.175, 0.134, 5.48], [4.518, 6.149, 12.809], [0.434, 5.36, 6.88], [0.163, 8.031, 6.187], [10.126, 8.458, 9.37], [0.326, 9.397, 10.479], [6.108, 4.186, 12.48], [2.88, 8.092, 12.588], [0.928, 6.899, 7.093], [2.892, 5.455, 8.67], [7.207, 5.324, 6.155], [5.15, 0.736, 11.466], [1.124, 4.354, 13.496], [2.392, 5.881, 11.227], [1.926, 5.784, 13.716], [10.352, 2.163, 19.059], [1.595, 0.053, 22.792], [10.34, 8.158, 24.802], [5.474, 4.052, 18.925], [6.519, 4.965, 17.395], [3.342, 1.47, 23.276], [1.394, 8.781, 19.192], [10.48, 3.316, 17.429], [6.844, 0.1, 24.747], [1.876, 1.144, 19.082], [10.34, 6.718, 23.279], [1.918, 6.014, 18.881], [1.284, 3.404, 19.883], [8.475, 5.262, 20.669], [5.091, 7.833, 22.989], [3.57, 9.248, 20.445], [1.79, 10.356, 20.558], [10.269, 0.277, 17.797], [5.092, 9.306, 24.377], [8.603, 5.304, 22.793], [3.342, 0.1, 24.749], [8.589, 7.83, 22.991], [3.333, 2.586, 19.458], [5.051, 6.638, 19.244], [10.433, 6.691, 16.851], [6.838, 8.159, 24.805], [5.091, 2.584, 22.985], [6.843, 5.349, 24.748], [5.092, 4.056, 24.376], [1.663, 5.19, 20.677], [6.64, 9.338, 20.374], [10.345, 5.349, 24.752], [3.342, 5.351, 24.75], [3.343, 8.16, 24.803], [8.603, 0.053, 22.793], [1.594, 5.303, 22.793], [10.344, 0.098, 24.75], [10.318, 8.608, 17.908], [9.027, 3.455, 19.939], [8.592, 2.582, 22.99], [1.51, 1.141, 16.16], [3.24, 6.576, 21.105], [5.118, 1.479, 19.275], [1.591, 7.831, 22.992], [0.241, 4.21, 14.845], [3.258, 7.57, 19.198], [3.34, 6.721, 23.278], [6.839, 6.72, 23.279], [1.592, 9.306, 24.378], [6.886, 6.557, 21.198], [6.82, 3.982, 21.01], [7.495, 3.207, 17.495], [5.097, 0.057, 22.792], [10.344, 2.909, 24.8], [8.592, 9.304, 24.378], [6.84, 2.91, 24.802], [1.595, 2.581, 22.988], [1.594, 4.055, 24.377], [8.438, 10.362, 20.628], [3.344, 2.909, 24.802], [9.037, 8.808, 19.45], [5.224, 5.244, 20.669], [6.841, 1.472, 23.277], [10.336, 6.099, 21.059], [10.388, 0.748, 20.912], [8.595, 4.055, 24.377], [5.11, 0.051, 20.702], [6.869, 1.245, 21.191], [6.988, 2.635, 19.484], [10.343, 1.468, 23.276], [5.093, 5.306, 22.791], [3.312, 1.224, 21.174], [9.04, 6.826, 16.013], [6.929, 7.861, 18.802], [8.386, 1.141, 19.143], [0.45, 9.385, 16.026], [5.857, 6.955, 16.72], [3.305, 7.147, 17.047], [4.224, 1.9, 15.778], [4.625, 7.899, 16.7], [5.188, 4.161, 16.132], [8.446, 7.941, 16.988], [9.186, 7.181, 14.608], [3.901, 3.333, 16.148], [7.749, 5.824, 18.852], [0.196, 0.403, 16.273], [4.788, 8.836, 17.965], [9.57, 1.084, 15.517], [3.535, 4.048, 20.786], [3.2, 0.049, 15.333], [8.26, 5.459, 16.207], [2.858, 4.081, 15.36], [9.06, 3.226, 15.826], [4.494, 8.731, 15.45], [3.213, 3.386, 17.588], [1.448, 4.936, 16.824]]}, "structure_after_r2SCAN": {"cell_angstrom": [10.5, 10.5, 30.0], "elements": "O O O O O Si Si O Si Si Si Si O O O O O O Si O O O Si O Si Si O Si Si O O O O O O Si O O O O Si O O O O Si Si Si O O O Si Si Si O O O O O O O Si O O O Si O O Si Si O O Hf O O O Hf Hf O O O O Hf O O Hf O O Hf O Hf O O O Hf O O O O O Hf Hf O O O O O O O Hf O O O O O O O Hf Hf Hf Hf O O O O O Hf O O Hf Hf O O Hf Hf O O Hf Hf O Hf Hf O O P Gd O O O O O P O O O P O P O O O Gd O O Gd O O Gd", "tags": "000111011101001011000011101100111010001100010100101011000010011110001111122112112121112111222211122221122222211211121122211122222212112112111221111111111111111111111111", "positions_angstrom": [[0.65, 7.372, 8.648], [7.923, 1.244, 8.877], [8.606, 9.774, 5.864], [2.187, 3.099, 13.026], [2.85, 9.812, 10.586], [7.92, 6.519, 10.05], [7.054, 9.508, 6.306], [6.74, 6.508, 11.182], [8.261, 2.785, 9.203], [5.605, 5.476, 11.733], [3.577, 5.791, 7.239], [3.709, 8.74, 11.385], [9.646, 9.429, 8.171], [1.666, 3.479, 5.312], [8.879, 7.809, 10.145], [0.365, 2.667, 7.41], [0.202, 4.469, 12.254], [4.024, 7.565, 10.272], [6.63, 6.561, 7.042], [2.725, 1.775, 6.933], [2.504, 6.864, 6.64], [7.392, 6.573, 8.486], [2.498, 1.646, 12.426], [1.29, 1.258, 11.39], [6.989, 2.937, 11.841], [6.426, 0.661, 8.614], [5.551, 0.481, 9.92], [9.496, 4.016, 11.32], [10.016, 9.482, 6.603], [9.395, 3.806, 5.539], [9.643, 2.965, 10.058], [8.86, 5.281, 10.52], [4.923, 9.664, 12.023], [0.58, 0.2, 6.42], [6.428, 1.457, 12.206], [1.262, 1.297, 7.423], [8.175, 3.65, 7.852], [7.003, 2.709, 5.613], [7.032, 3.181, 10.227], [4.763, 5.06, 10.402], [0.353, 3.848, 6.263], [1.536, 0.612, 8.852], [5.041, 6.431, 7.33], [3.925, 1.702, 11.618], [3.737, 4.37, 6.493], [2.968, 6.409, 12.716], [5.783, 1.675, 5.922], [3.136, 2.977, 5.928], [8.503, 3.204, 12.378], [4.432, 2.27, 5.195], [2.635, 0.468, 13.485], [7.929, 3.869, 6.265], [3.487, 5.999, 10.074], [1.445, 0.048, 10.339], [6.676, 9.743, 7.879], [6.801, 7.912, 6.137], [5.627, 1.62, 7.556], [6.175, 0.134, 5.48], [4.573, 6.118, 12.812], [0.434, 5.36, 6.88], [0.163, 8.031, 6.187], [10.128, 8.457, 9.37], [0.33, 9.394, 10.477], [6.118, 4.135, 12.467], [2.924, 8.048, 12.66], [0.928, 6.899, 7.093], [2.892, 5.455, 8.67], [7.207, 5.324, 6.155], [5.178, 0.696, 11.463], [1.199, 4.272, 13.526], [2.414, 5.85, 11.276], [2.046, 5.667, 13.802], [10.65, 1.737, 19.168], [1.885, -0.411, 22.907], [10.629, 7.694, 24.917], [5.812, 3.661, 19.035], [6.837, 4.525, 17.497], [3.632, 1.005, 23.39], [1.666, 8.345, 19.335], [10.83, 2.845, 17.523], [7.133, -0.364, 24.862], [2.16, 0.702, 19.206], [10.63, 6.254, 23.394], [2.175, 5.588, 19.037], [1.581, 2.963, 20.0], [8.767, 4.829, 20.781], [5.38, 7.368, 23.103], [3.872, 8.839, 20.526], [2.082, 9.92, 20.668], [10.577, -0.153, 17.906], [5.381, 8.842, 24.492], [8.892, 4.84, 22.908], [3.631, -0.364, 24.863], [8.878, 7.366, 23.106], [3.599, 2.142, 19.559], [5.316, 6.225, 19.396], [10.709, 6.279, 16.994], [7.127, 7.694, 24.92], [5.381, 2.12, 23.1], [7.133, 4.885, 24.862], [5.381, 3.591, 24.491], [1.959, 4.741, 20.803], [6.908, 8.96, 20.448], [10.634, 4.885, 24.867], [3.631, 4.886, 24.865], [3.632, 7.696, 24.918], [8.892, -0.412, 22.908], [1.884, 4.838, 22.908], [10.633, -0.366, 24.865], [10.593, 8.177, 18.051], [9.329, 3.044, 20.035], [8.882, 2.117, 23.105], [1.948, 0.509, 16.312], [3.511, 6.144, 21.236], [5.409, 1.081, 19.413], [1.881, 7.367, 23.107], [0.475, 3.963, 14.942], [3.524, 7.134, 19.328], [3.63, 6.256, 23.392], [7.129, 6.256, 23.394], [1.882, 8.841, 24.493], [7.175, 6.111, 21.329], [7.124, 3.551, 21.123], [7.826, 2.784, 17.628], [5.386, -0.407, 22.907], [10.633, 2.444, 24.914], [8.882, 8.84, 24.492], [7.13, 2.446, 24.916], [1.884, 2.117, 23.103], [1.884, 3.59, 24.492], [8.72, 9.95, 20.738], [3.634, 2.445, 24.917], [9.314, 8.406, 19.581], [5.526, 4.811, 20.78], [7.13, 1.007, 23.392], [10.627, 5.647, 21.205], [10.677, 0.315, 21.03], [8.885, 3.59, 24.492], [5.391, -0.35, 20.828], [7.16, 0.824, 21.315], [7.286, 2.218, 19.595], [10.633, 1.004, 23.391], [5.382, 4.841, 22.906], [3.595, 0.794, 21.292], [9.334, 6.41, 16.137], [7.17, 7.461, 18.872], [8.688, 0.724, 19.262], [0.687, 8.881, 16.169], [6.085, 6.483, 16.826], [3.547, 6.547, 17.172], [4.54, 1.465, 15.795], [4.808, 7.364, 16.767], [5.535, 3.681, 16.238], [8.727, 7.524, 17.102], [9.488, 6.76, 14.735], [4.229, 2.885, 16.218], [8.03, 5.405, 18.982], [0.566, -0.093, 16.396], [4.934, 8.339, 18.0], [10.026, 0.66, 15.593], [3.835, 3.625, 20.855], [3.556, -0.365, 15.122], [8.558, 5.05, 16.341], [3.203, 3.666, 15.44], [9.379, 2.773, 15.921], [4.625, 8.134, 15.493], [3.569, 2.892, 17.67], [1.797, 4.571, 16.913]]}, "run_times": ["melt and quench of 2 cells with the learned potential PET-MAD, 64 runs (168 atoms): 2,026 to 5,715 s each on 4 vCPUs (AMD EPYC, Intel Xeon).", "r²SCAN relaxation in VASP, 127 runs (168 atoms): 1,042 to 12,945 s each on 16 vCPUs (AMD EPYC, Intel Xeon).", "HSE06 single point in VASP, 4 runs (168 atoms): 2,112 to 3,821 s each on 16 vCPUs (AMD EPYC)."]}